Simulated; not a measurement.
{"formula": "SrNi2RuGa4", "space_group": "R-3m", "property": "plasma frequency and Fermi velocity", "method": {"name": "r²SCAN", "program": "The DFT code and BoltzTraP2 26.3.1", "known_error": "In our tests on 28 metals, its plasma frequencies missed the measured ones by 13% in the median and were mostly too high, most of all in the magnets Fe and FeSn, at 1.7 and 2.6 times the measured."}, "notes": ["BoltzTraP2 interpolated the bands from 515 irreducible k-points. The sums over the Fermi surface are at 300 K, without spin–orbit coupling. The plasma frequency is Drude's, unscreened. All electrons are taken to have one mean free path λ, which isn't calculated. Correlations that make electrons heavier are left out."], "structure": {"cell": {"a": 4.081, "c": 28.325}, "sites": [["Sr", "3a", 0, 0, 0], ["Ni", "6c", 0, 0, 0.2258], ["Ru", "3b", 0, 0, 0.5], ["Ga", "6c", 0, 0, 0.1325], ["Ga", "6c", 0, 0, 0.4101]], "relaxed_in": "r²SCAN", "starting_structure": "a calculated one from the Alexandria database"}, "values": {"plasma_frequency_eV": 3.87, "rms_fermi_velocity_1e5_m_per_s": 4.52, "resistivity_times_mean_free_path_1e-16_ohm_m2": 17.1, "lowest_plasma_frequency_eV": 1.61, "highest_plasma_frequency_eV": 4.61, "resistivity_times_mean_free_path_along_best_axis_1e-16_ohm_m2": 12.3, "resistivity_times_mean_free_path_along_worst_axis_1e-16_ohm_m2": 75.4}, "ground_state": {"method": "r²SCAN", "program": "dft", "energy_above_hull_meV_per_atom": 67, "magnetic_order": "none"}, "notes_on_the_results": {"notes": ["The plasma frequency is 4.61 eV in the ab plane and 1.61 along c, with a root mean square of 3.87. On their own k-mesh, these sums have 0.48 states per eV and atom at the Fermi level.", "The resistivity times λ is 12.3 × 10⁻¹⁶ Ω m² in the ab plane and 75.4 along c, with a harmonic mean of 17.1."]}, "run_times": {"this_property": ["r²SCAN single point with band energies (8 atoms, 392 k-points, bands at 72 k-points): 18 s on 4 vCPUs (AMD EPYC).", "r²SCAN single point with band energies, 4 runs (8 atoms, 392 k-points): from 11 s (bands at 198 k-points) to 15 s (bands at 320 k-points) on 16 vCPUs (AMD EPYC), summing to 52 s.", "BoltzTraP2, band interpolation and Boltzmann transport, 3 runs (8 atoms, 4 bands): from 5 s (72 irreducible k-points) to 7 s (515 irreducible k-points) on 4 vCPUs (AMD EPYC), summing to 18 s.", "Together these used 16 vCPU-minutes."]}}